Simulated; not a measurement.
{"formula": "HfTiCl6", "space_group": "P-31c", "property": "electric field gradients and quadrupole couplings", "method": {"name": "r²SCAN+U+rVV10 (U = 1.4 eV on Ti)", "program": "dft", "known_error": "In our tests on 74 crystals, none a known magnet or with a U, 83 quadrupole couplings lay typically 10% from the measured ones, but small ones can be far off, and in four salts with nearly degenerate d orbitals Fe's Mössbauer splittings were mostly 1.6 to 3 times too large."}, "notes": ["The gradients are for atoms at rest. Vzz is the tensor's principal value of largest size. A coupling is the size of eQVzz/h, for the isotope's tabulated quadrupole moment Q (Stone, IAEA, INDC(NDS)-0833, 2021).", "Spin–orbit coupling is left out, which can move the gradients at and beside Hf. In our tests it moved some heavy elements' by next to nothing, and Bi's in Bi₂Se₃ by over half.", "The gradients are those of the magnetic state, whose order, uneven filling of the orbitals or slight distortion can give a site a gradient or an asymmetry that the structure's symmetry forbids. Where it makes a site's atoms differ, the largest is given. An NQR line leaves out the hyperfine field of that order, which would split it.", "The remaining notes are on the crystal's structure and ground state.", "In our tests on five chlorides and bromides, the gap in r²SCAN with a U was up to 1.5 eV too narrow.", "r²SCAN+U+rVV10 can choose the wrong magnetic order, or give one to a crystal that really has none."], "caution": "The crystal's structure or ground state is in some doubt; see the notes after the results.", "structure": {"cell": {"a": 6.293, "c": 11.664}, "sites": [["Hf", "2c", "1/3", "2/3", 0.25], ["Ti", "2a", 0, 0, 0.25], ["Cl", "12i", 0.0151, 0.3444, 0.1292]], "relaxed_in": "r²SCAN+U+rVV10 (U = 1.4 eV on Ti)", "starting_structure": "a calculated one from the Open Quantum Materials Database"}, "values": {"sites": {"Hf": {"Vzz_1e21_V_per_m2": 0.054, "asymmetry": 0.27, "isotope": "177Hf", "quadrupole_coupling_size_MHz": 4.37, "highest_NQR_line_MHz": 0.929}, "Ti": {"Vzz_1e21_V_per_m2": 4.43, "asymmetry": 0.01, "isotope": "49Ti", "quadrupole_coupling_size_MHz": 26.5, "highest_NQR_line_MHz": 5.67}, "Cl": {"Vzz_1e21_V_per_m2": -6.51, "asymmetry": 0.47, "isotope": "35Cl", "quadrupole_coupling_size_MHz": 12.9, "highest_NQR_line_MHz": 6.66}}}, "ground_state": {"method": "r²SCAN+U+rVV10", "program": "dft", "energy_above_hull_meV_per_atom": 0, "magnetic_order": "antiferromagnetic"}, "notes_on_the_results": {"notes": ["By Löwdin's projections, Cl's p orbital along the axis of Vzz holds 1.87 electrons, and the two across it 1.77 each on average. These counts move charge from anions to cations, so they compare only between sites with like neighbours, and to about 0.03 electron. In our tests an imbalance of under 0.2 electron followed the gradient poorly.", "The remaining notes are on the crystal's structure and ground state.", "The electrons with a U may settle in several states, and this is the lowest that a search found in this cell."]}, "run_times": {"this_property": ["r²SCAN+U+rVV10 single point with electric field gradients (32 atoms, 72 k-points, spin-polarised): 54 s on 16 vCPUs (Intel Xeon).", "r²SCAN+U+rVV10 single point (32 atoms, 72 k-points, spin-polarised): 2.1 min on 16 vCPUs (Intel Xeon).", "Together these used 47 vCPU-minutes."]}}